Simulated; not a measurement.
{"formula": "Fe2Te4O11", "space_group": "P2_1/c", "property": "Bader charges", "method": {"name": "r²SCAN+U (U = 2.5 eV on Fe), with Bader's analysis of the density", "program": "our DFT code", "known_error": "In our tests on over 100 crystals, our DFT code's and VASP's mean charges of an element differed by 0.01 e in the median, and by about 0.3 e at most, in perchlorates, where our DFT code's match a calculation with all the electrons."}, "notes": ["Sites are numbered by element in the order of the structure's list, and are given only where an element's atoms differ by 0.05 e or more.", "A Bader charge is not an oxidation state: in a salt it's usually smaller, and in an alloy it also counts how the atoms share the space.", "Our own script averages the atoms' charges, and gives any maximum of the density on a bond between two like atoms of a non-metal or metalloid to those atoms.", "The values leave out spin–orbit coupling.", "The remaining notes are on the crystal's structure and ground state.", "In our tests on oxides, the gap in r²SCAN with a U missed measured ones by 0.5 eV on average, and was about as often too wide as too narrow.", "r²SCAN+U can choose the wrong magnetic order, or give one to a crystal that really has none."], "values": {"mean_charges_e": {"Fe": 1.96, "Te": 2.41, "O": -1.23}, "charges_of_unlike_sites_e": {"O1": -1.21, "O2": -1.23, "O3": -1.26, "O4": -1.22, "O5": -1.25, "O6": -1.21, "O7": -1.22, "O8": -1.25, "O9": -1.23, "O10": -1.24, "O11": -1.24}, "mean_basin_volumes_Å3": {"Fe": 8.2, "Te": 18.2, "O": 14.3}}, "structure": {"cell": {"a": 11.861, "b": 6.981, "c": 14.198, "beta": 123.17}, "sites": [["Fe", "4e", 0.1143, 0.2462, 0.3714], ["Fe", "4e", 0.285, 0.5451, 0.5986], ["Te", "4e", 0.0025, 0.2409, 0.523], ["Te", "4e", 0.2284, 0.7005, 0.3364], ["Te", "4e", 0.3753, 0.2048, 0.3653], ["Te", "4e", 0.3991, 0.1018, 0.6469], ["O", "4e", 0.0451, 0.7437, 0.2721], ["O", "4e", 0.0701, 0.0625, 0.4607], ["O", "4e", 0.0947, 0.0804, 0.9734], ["O", "4e", 0.164, 0.7231, 0.6134], ["O", "4e", 0.2063, 0.0756, 0.8228], ["O", "4e", 0.2431, 0.0653, 0.3722], ["O", "4e", 0.278, 0.7094, 0.4853], ["O", "4e", 0.2933, 0.1791, 0.2071], ["O", "4e", 0.3653, 0.1732, 0.0632], ["O", "4e", 0.4553, 0.6767, 0.7096], ["O", "4e", 0.4744, 0.5374, 0.8951]], "relaxed_in": "r²SCAN+U (U = 2.5 eV on Fe)", "starting_structure": "a measured one from the Crystallography Open Database"}, "ground_state": {"method": "r²SCAN+U", "program": "our DFT code", "energy_above_hull_meV_per_atom": 0, "magnetic_order": "antiferromagnetic"}, "run_times": {"this_property": ["Our DFT code, r²SCAN+U single point with Bader charges (136 atoms, 24 k-points, spin-polarised): 6.1 min on 32 vCPUs (AMD EPYC)."]}}